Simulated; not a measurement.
{"formula": "Y4Al2O9", "space_group": "P2_1/c", "property": "elastic stiffness", "method": {"name": "r²SCAN, from the stresses under strains of about 1% with the atoms relaxed, at 0 K", "program": "dft", "known_error": "In our tests of r²SCAN on semiconductors and insulators without moments, the bulk modulus was typically 6% from the measured one (167 crystals), and the shear modulus 4%, mostly too high (57)."}, "notes": ["The constants are the independent ones, in Voigt's notation, with x along a and y in the plane of a and b.", "The first three moduli are a polycrystal's, as Hill's means of Reuss's and Voigt's bounds, and they give the sound speeds and the Debye temperature. The hydrostatic bulk modulus is a single crystal's, in the limit of zero pressure. The minimum conductivity is Cahill's estimate of what vibrations alone would carry in the same solid fully disordered, at high temperature, and isn't the crystal's.", "An elastically stable crystal can still have unstable vibrations.", "The remaining notes are on the crystal's structure and ground state.", "The gap in r²SCAN is typically 20 to 30% too narrow, by our tests."], "structure": {"cell": {"a": 7.347, "b": 10.415, "c": 11.135, "beta": 108.35}, "sites": [["Y", "4e", 0.0852, 0.117, 0.4117], ["Y", "4e", 0.2321, 0.6118, 0.7131], ["Y", "4e", 0.2764, 0.0941, 0.8051], ["Y", "4e", 0.4092, 0.6326, 0.0587], ["Al", "4e", 0.0883, 0.6801, 0.3842], ["Al", "4e", 0.4551, 0.1748, 0.1243], ["O", "4e", 0.0258, 0.5244, 0.3293], ["O", "4e", 0.0332, 0.2286, 0.7477], ["O", "4e", 0.1134, 0.7366, 0.5366], ["O", "4e", 0.1891, 0.0033, 0.6064], ["O", "4e", 0.3185, 0.7228, 0.3824], ["O", "4e", 0.3218, 0.2366, 0.9779], ["O", "4e", 0.3334, 0.0002, 0.3911], ["O", "4e", 0.4329, 0.0104, 0.1414], ["O", "4e", 0.4759, 0.2418, 0.7659]], "relaxed_in": "r²SCAN", "starting_structure": "a calculated one from the Materials Project"}, "values": {"bulk_modulus_GPa": 130, "shear_modulus_GPa": 73.6, "young_modulus_GPa": 186, "poisson_ratio": 0.26, "elastically_stable": true, "elastic_constants_GPa": {"C11": 230, "C12": 74.0, "C13": 83.6, "C22": 227, "C23": 89.1, "C33": 217, "C44": 72.4, "C55": 73.1, "C66": 81.5, "C15": 10.7, "C25": -0.7, "C35": 5.1, "C46": 3.6}, "density_g_per_cm3": 4.55, "hydrostatic_bulk_modulus_GPa": 129, "bulk_modulus_bounds_GPa": [129, 130], "shear_modulus_bounds_GPa": [73.2, 73.9], "universal_anisotropy_index": 0.05, "bulk_over_shear_modulus": 1.76, "young_moduli_along_x_y_z_GPa": [188, 182, 168], "linear_compressibilities_along_x_y_z_per_TPa": [2.62, 2.54, 2.56], "longitudinal_sound_speed_km_per_s": 7.08, "transverse_sound_speed_km_per_s": 4.02, "mean_sound_speed_km_per_s": 4.47, "debye_temperature_K": 559, "minimum_lattice_thermal_conductivity_W_per_m_K": 1.5}, "measured": ["Measured: density 4.497 g/cm³ (ceramic, 99.5% dense, spark plasma sintered at 1800 C, Archimedes)."], "ground_state": {"method": "r²SCAN", "program": "dft", "energy_above_hull_meV_per_atom": 22, "magnetic_order": "none"}, "run_times": {"this_property": ["r²SCAN relaxation in a fixed cell for the elastic constants, 9 runs (60 atoms, 24 k-points): from 26 s (3 steps) to 66 s (5 steps) on 16 vCPUs (AMD EPYC), summing to 6.8 min."]}}